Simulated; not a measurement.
{"formula": "Li2CaBr4", "space_group": "C2/m", "property": "relaxed structure and formation energy", "method": {"name": "r²SCAN+rVV10", "program": "dft"}, "notes": ["A learned potential took the relaxation's first steps, and DFT finished it. No distortion of lower symmetry was looked for, except any that an order of spins or orbitals brings, so the crystal may be unstable against one.", "The hull is built from a list of measured and predicted phases of these elements, in the same method. Most of those were relaxed by a learned potential and then loosely by DFT, which in a few left the potential's cell as it was.", "A label such as Br1 counts that element's sites, in the structure's order.", "The formation energy is relative to bcc Li, fcc Ca and solid Br₂.", "The gap of a halide in r²SCAN+rVV10 is typically 25 to 35% too narrow, by our tests."], "structure": {"cell": {"a": 13.595, "b": 4.269, "c": 6.922, "beta": 105.65}, "sites": [["Li", "4i", 0.3167, 0, 0.3928], ["Ca", "2a", 0, 0, 0], ["Br", "4i", 0.1291, 0, 0.4097], ["Br", "4i", 0.3751, 0, 0.0826]], "relaxed_in": "r²SCAN+rVV10", "before_relaxation": {"source": "a calculated one from the Alexandria database", "space_group": "C2/m", "cell": {"a": 13.949, "b": 4.33, "c": 7.141, "beta": 104.15}, "sites": [["Li", "4i", 0.3242, 0, 0.4122], ["Ca", "2a", 0, 0, 0], ["Br", "4i", 0.1349, 0, 0.391], ["Br", "4i", 0.3848, 0, 0.1079]]}}, "values": {"formation_energy_eV_per_atom": -1.956, "energy_above_hull_meV_per_atom": 21, "cohesive_energy_eV_per_atom": 3.58, "band_gap_eV": 5.33, "gap_is_direct": false, "least_direct_gap_eV": 5.34, "density_g_per_cm3": 3.21, "volume_Å3_per_atom": 27.63, "magnetic_order": "none", "dimensions_of_bonding": 3, "is_polar": false, "nearest_neighbours_Å": {"Li–Br": 2.48, "Ca–Br": 2.88}, "neighbours": {"Li": "4 Br (1 at 2.48, 2 at 2.54 and 1 at 2.58 Å) [LiBr₄ tetrahedron, angles 97 to 126°]", "Ca": "6 Br (4 at 2.88 and 2 at 2.90 Å) [CaBr₆ octahedron, angles 84 to 96°]", "Br1": "3 Li (2 at 2.54 and 1 at 2.58 Å) and 1 Ca at 2.90 Å", "Br2": "1 Li at 2.48 Å and 2 Ca at 2.88 Å"}, "shortest_distances_of_other_pairs_Å": {"Li–Li": 3.39}, "lowest_mixture_of_other_formulas": [{"formula": "LiBr", "space_group": "Fm-3m", "share_of_atoms": 0.571, "formation_energy_eV_per_atom": -1.736, "structure_is_from": "the Materials Project"}, {"formula": "CaBr2", "space_group": "R-3m", "share_of_atoms": 0.429, "formation_energy_eV_per_atom": -2.298, "structure_is_from": "Alexandria"}], "energy_above_that_mixture_meV_per_atom": 21}, "notes_on_the_results": {"notes": ["Through its 4 Br, Li shares edges with 2 Li, and corners with 2 Li (Li–Br–Li 115°) and 5 Ca. Through its 6 Br, Ca shares edges with 2 Ca, and corners with 10 Li.", "The CaBr₂ in the mixture lies 7 meV per atom below a measured form, which is in space group Pnnm (COD 4031227).", "Another structure of this formula, one built by analogy in space group Cmmm, lies 3 meV per atom above the crystal, which counts as a tie, and its volume is about 9% smaller.", "No moments survive from a start with parallel spins.", "The band gap is indirect, from Γ to the zone-boundary point k = (1, 0, 0). The least direct gap lies at Γ. Here k is in the reciprocal axes of the conventional cell."], "on_the_method": {"known_error": "On compounds with a large volume per atom in our tests, it missed measured formation enthalpies by 0.06 eV per atom and volumes by 1.7% on average. Its competing phases and elements may have used any of our builds. Put on one zero, their energies agreed within 0.13 meV per atom in nine of ten, but about one magnetic run in fifty ended in another state."}}, "run_times": {"relaxation_and_ground_state": ["The learned potential PET-MAD, first guess at the structure, which DFT may not use (7 atoms): 17 s on 4 vCPUs (AMD EPYC).", "r²SCAN+rVV10 single point, 2 runs (7 atoms): 10 s (60 k-points, spin-polarised) and 14 s (225 k-points) on 4 vCPUs.", "r²SCAN+rVV10 relaxation (7 atoms, 60 k-points, 7 steps): 26 s on 4 vCPUs (AMD EPYC).", "r²SCAN+rVV10 single point with band energies (7 atoms, 72 k-points, bands at 108 k-points): 6 s on 16 vCPUs (Intel Xeon).", "r²SCAN+rVV10 single point with band energies (7 atoms, 72 k-points, bands at 26 k-points): 16 s on 4 vCPUs (Intel Xeon).", "Together these used 7.1 vCPU-minutes."]}}